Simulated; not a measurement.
{"material": "amorphous SiO₂/largely crystalline HfO₂ with an oxide layer of 75% Ce and 25% Sc", "family": "dipole layers between amorphous silica and largely crystalline hafnia", "design": {"dopant": "Ce", "codopant": "Sc", "share": 25}, "added_cations_1e14_per_cm2": {"Ce": 5.44, "Sc": 1.81}, "method": "Learned potentials made this structure. NEP89 quenched the two films, and PET-MAD relaxed them, and then, with every mass set to 25 u, melted the middle of the stack at 5000 K, held it at 3200 K for 4.5 ps, cooled it to 1400 K in 9 ps and then to 100 K, and relaxed it. r²SCAN at 500 eV (PAW, Γ point, dipole correction) then relaxed it for up to 12 steps, towards 0.12 eV/Å. Atoms tagged 0 stayed where the potentials put them, and those tagged 2 moved as one body. The undoped stacks' and crystalline oxides' values were calculated beforehand in the DFT code, with the same PAW files. A threshold shift is the vacuum step of a blank, which is the same stack with a layer of HfO₂, less this stack's.", "check_against_measurements": "This method missed its check: for six elements, differences between mean shifts were 0.32 V off, where 0.25 was allowed and predicting no change gives 0.44. That supports a large change's direction, and not its size. The other quantities are unchecked. No measured shift was compared for Ce. Measured with Sc alone, in other stacks: −0.05 V for a whole film of its oxide, with fixed charge taken out (Adachi et al., ECS Transactions 11(4), 157, 2007).", "limits": "There is no silicon channel, gate metal or fixed charge, and the layer was put at the interface by hand. The potentials have no explicit long-range electrostatics. PET-MAD's energies favour large dipoles more than r²SCAN's do, so it probably exaggerates differences between layers. The slab's free faces can set its gap. The melt's height is fixed by an assumed volume for each oxide, which the added thickness mostly repeats.", "note": "This is one small glass. Its step scatters from glass to glass by 0.6 to 1.2 V, depending on the layer, so only the mean of many is a prediction. A state's shares are as the DFT code divides it among the atoms, and another division would give other shares.", "zero_of_the_shifts": "The blank only adds HfO₂ to HfO₂, which should shift nothing, yet its vacuum step lies 0.26 ± 0.05 V from that of the stack with no layer, for an unknown cause. So the zero of these shifts is unsure by about that much, and those from the blank were mostly more negative than the measured ones.", "threshold_shift_of_all_cells_V": {"mean": -0.376, "standard_error": 0.057, "cells": 125, "mean_from_the_stack_with_no_layer": -0.111}, "r2SCAN": {"vacuum_step_hafnia_less_silica_eV": -1.74, "slab_gap_eV": 1.754, "highest_filled_state_shares": {"O": 0.94, "Si": 0.01, "Hf": 0.03, "Ce": 0.02, "Sc": 0.01}, "lowest_empty_state_shares": {"O": 0.04, "Si": 0.0, "Hf": 0.0, "Ce": 0.95, "Sc": 0.0}, "threshold_shift_V": -0.122, "largest_force_left_eV_per_angstrom": 0.216, "dopants": {"Ce": {"effective_coordination_number": 5.57, "oxygen_bond_angstrom": 2.255, "share_of_its_oxygens_on_Si": 0.35, "share_of_its_oxygens_on_Hf": 0.58}, "Sc": {"effective_coordination_number": 4.24, "oxygen_bond_angstrom": 2.034, "share_of_its_oxygens_on_Si": 0.44, "share_of_its_oxygens_on_Hf": 0.33}}, "Si_O_Si_bridges": 40, "oxygens_on_one_Si": 16, "O_O_bonds": 0}, "structure_from_the_learned_potentials": {"cell_angstrom": [10.5, 10.5, 29.0], "elements": "O O O O Si O Si O O O O O Si O O Si Si Si O Si Si O O O Si O Si O O Si O O O Si O O O O O Si Si O O Si O O O O O Si Si O O O O O O Si Si O Si O O O Si Si O O Si O O Si O Hf Hf O O O O O O O O O O O O Hf O O Hf Hf O O O Hf Hf O O Hf O Hf Hf O Hf Hf Hf Hf O O Hf O Hf O O O O O O O O O O Hf O O O O Hf Hf Hf Hf O O O O Hf O Hf O O Hf O O O Ce O Ce Ce O O Ce O O Sc O O O O O Sc O O O O Ce Ce", "tags": "01001111001000010100011011110001001000001110110010001011111100011010110121211222221112211222122211121112112111222212111121112122211212222221211111111111111111111111111", "positions_angstrom": [[7.958, 3.794, 7.573], [6.22, 8.565, 9.946], [5.118, 6.359, 5.273], [9.864, 5.05, 6.022], [2.943, 9.591, 9.587], [0.499, 3.31, 9.528], [3.247, 4.553, 10.838], [8.682, 6.733, 12.978], [9.252, 0.925, 7.725], [0.346, 1.408, 5.592], [9.299, 0.932, 12.97], [6.62, 9.999, 7.587], [1.799, 3.466, 8.536], [5.679, 4.941, 7.362], [5.818, 0.955, 5.414], [10.162, 3.335, 10.892], [1.825, 1.175, 6.269], [6.102, 8.835, 11.543], [1.164, 7.209, 6.48], [4.845, 2.131, 5.965], [5.746, 4.946, 5.729], [6.394, 3.61, 9.624], [5.436, 10.332, 11.872], [1.703, 10.051, 6.275], [0.02, 0.772, 11.861], [5.336, 7.675, 12.284], [8.615, 5.808, 11.671], [4.572, 5.651, 18.002], [5.318, 7.782, 7.603], [0.31, 5.913, 7.054], [3.46, 8.271, 5.928], [2.231, 5.822, 10.832], [8.858, 8.914, 8.754], [5.643, 9.071, 8.536], [2.871, 8.396, 10.722], [2.117, 8.838, 8.353], [7.311, 4.863, 5.264], [4.976, 3.59, 5.213], [1.847, 2.175, 7.557], [2.095, 8.552, 6.755], [9.524, 7.524, 9.354], [7.638, 9.067, 12.194], [7.544, 0.508, 9.776], [9.296, 1.217, 6.095], [7.459, 0.721, 19.861], [3.115, 3.74, 9.419], [4.357, 10.012, 8.854], [9.771, 6.56, 8.079], [8.513, 6.71, 10.326], [6.4, 3.652, 8.046], [5.002, 7.804, 6.003], [8.697, 2.614, 5.519], [0.387, 7.703, 10.225], [8.28, 0.032, 5.546], [10.012, 0.229, 10.39], [6.887, 8.114, 14.54], [4.767, 5.035, 11.016], [8.934, 0.036, 9.091], [6.824, 2.327, 16.256], [9.985, 7.636, 20.071], [6.719, 10.214, 5.95], [3.318, 1.574, 5.691], [5.481, 2.404, 7.475], [9.548, 8.798, 14.193], [8.16, 8.188, 13.567], [8.514, 4.124, 6.077], [2.643, 0.427, 10.462], [6.064, 8.851, 5.325], [6.07, 4.093, 11.132], [7.275, 4.93, 11.778], [1.253, 4.799, 7.786], [1.695, 7.343, 11.132], [6.157, 2.387, 21.963], [0.748, 0.616, 18.03], [7.622, 2.385, 23.356], [2.243, 7.616, 19.776], [10.057, 4.085, 20.129], [0.904, 5.888, 21.967], [0.904, 9.392, 21.963], [0.907, 2.39, 21.973], [8.88, 9.4, 21.766], [3.668, 7.641, 23.722], [2.171, 0.69, 19.709], [4.721, 7.553, 16.216], [2.206, 2.417, 17.712], [6.474, 4.133, 23.785], [3.631, 9.402, 21.767], [3.828, 2.534, 16.235], [1.164, 10.45, 12.663], [3.666, 4.139, 23.733], [5.044, 7.636, 22.257], [7.626, 5.884, 23.355], [7.208, 5.781, 18.03], [1.229, 7.64, 23.775], [8.882, 2.388, 21.774], [5.038, 0.638, 22.255], [0.769, 4.097, 18.473], [4.664, 9.551, 18.182], [5.819, 2.725, 11.98], [10.288, 0.64, 22.258], [4.725, 0.664, 20.141], [3.279, 6.183, 16.279], [8.613, 9.441, 19.623], [6.479, 7.635, 23.781], [3.394, 5.884, 19.688], [5.963, 0.586, 18.433], [7.627, 9.389, 23.352], [3.31, 2.334, 19.701], [2.214, 4.065, 19.896], [3.281, 9.364, 13.917], [2.376, 5.888, 23.352], [6.154, 9.387, 21.967], [2.375, 2.389, 23.361], [8.914, 4.139, 23.729], [2.851, 3.669, 12.144], [1.222, 0.637, 23.784], [7.523, 4.071, 19.852], [10.007, 0.669, 20.046], [4.728, 7.567, 20.031], [2.001, 9.452, 17.948], [8.913, 0.637, 23.73], [9.976, 5.689, 18.131], [4.799, 4.204, 20.121], [8.592, 5.895, 19.628], [6.471, 0.638, 23.781], [4.699, 2.411, 18.246], [3.664, 0.64, 23.729], [1.226, 4.141, 23.787], [10.291, 7.64, 22.254], [8.713, 2.349, 19.647], [3.298, 9.404, 19.627], [10.29, 4.137, 22.261], [9.917, 9.5, 18.075], [8.881, 5.89, 21.77], [8.918, 7.641, 23.723], [3.634, 5.885, 21.769], [2.375, 9.392, 23.351], [3.631, 2.392, 21.775], [5.038, 4.134, 22.26], [5.742, 1.098, 16.328], [6.155, 5.883, 21.97], [6.031, 4.172, 18.442], [8.063, 2.242, 15.283], [3.493, 1.688, 14.462], [10.09, 2.443, 18.1], [0.715, 7.658, 18.137], [7.306, 2.412, 17.882], [6.034, 7.7, 17.996], [1.767, 4.875, 13.65], [0.571, 2.314, 11.816], [3.008, 4.239, 15.734], [3.395, 0.807, 12.542], [1.308, 7.304, 12.711], [7.242, 9.545, 18.011], [4.828, 7.918, 14.15], [9.974, 4.828, 11.602], [3.434, 6.295, 14.249], [5.77, 3.609, 16.246], [7.53, 7.659, 19.744], [0.457, 3.604, 14.492], [9.954, 1.851, 14.807], [1.568, 7.313, 15.978], [2.067, 5.713, 17.996], [0.516, 0.636, 15.972], [8.692, 2.709, 10.86], [7.38, 1.224, 11.718], [1.195, 8.914, 14.371]]}, "structure_after_r2SCAN": {"cell_angstrom": [10.5, 10.5, 29.0], "elements": "O O O O Si O Si O O O O O Si O O Si Si Si O Si Si O O O Si O Si O O Si O O O Si O O O O O Si Si O O Si O O O O O Si Si O O O O O O Si Si O Si O O O Si Si O O Si O O Si O Hf Hf O O O O O O O O O O O O Hf O O Hf Hf O O O Hf Hf O O Hf O Hf Hf O Hf Hf Hf Hf O O Hf O Hf O O O O O O O O O O Hf O O O O Hf Hf Hf Hf O O O O Hf O Hf O O Hf O O O Ce O Ce Ce O O Ce O O Sc O O O O O Sc O O O O Ce Ce", "tags": "01001111001000010100011011110001001000001110110010001011111100011010110121211222221112211222122211121112112111222212111121112122211212222221211111111111111111111111111", "positions_angstrom": [[7.958, 3.794, 7.573], [6.332, 8.555, 9.879], [5.118, 6.359, 5.273], [9.864, 5.05, 6.022], [2.896, 9.694, 9.483], [0.502, 3.271, 9.527], [3.156, 4.775, 10.706], [8.721, 6.531, 13.029], [9.252, 0.925, 7.725], [0.346, 1.408, 5.592], [9.333, 0.734, 12.866], [6.62, 9.999, 7.587], [1.799, 3.466, 8.536], [5.679, 4.941, 7.362], [5.818, 0.955, 5.414], [10.186, 3.238, 10.889], [1.825, 1.175, 6.269], [6.212, 8.721, 11.476], [1.164, 7.209, 6.48], [4.845, 2.131, 5.965], [5.746, 4.946, 5.729], [6.36, 3.611, 9.624], [5.513, 10.182, 11.843], [1.703, 10.051, 6.275], [0.026, 0.668, 11.744], [5.399, 7.502, 12.044], [8.596, 5.722, 11.644], [4.417, 5.355, 17.376], [5.318, 7.782, 7.603], [0.31, 5.913, 7.054], [3.46, 8.271, 5.928], [2.398, 6.157, 10.337], [8.858, 8.914, 8.754], [5.643, 9.071, 8.536], [2.837, 8.663, 10.784], [2.117, 8.838, 8.353], [7.311, 4.863, 5.264], [4.976, 3.59, 5.213], [1.847, 2.175, 7.557], [2.095, 8.552, 6.755], [9.514, 7.537, 9.333], [7.662, 8.854, 12.276], [7.58, 0.472, 9.872], [9.296, 1.217, 6.095], [7.279, 0.47, 19.216], [3.114, 3.789, 9.395], [4.357, 10.012, 8.854], [9.771, 6.56, 8.079], [8.563, 6.693, 10.355], [6.4, 3.652, 8.046], [5.002, 7.804, 6.003], [8.697, 2.614, 5.519], [0.377, 7.851, 10.141], [8.28, 0.032, 5.546], [10.093, 0.228, 10.246], [6.779, 7.744, 14.567], [4.698, 4.987, 11.086], [8.92, 0.033, 9.075], [6.541, 2.1, 15.587], [9.787, 7.32, 19.44], [6.719, 10.214, 5.95], [3.318, 1.574, 5.691], [5.481, 2.404, 7.475], [9.413, 8.594, 14.329], [8.091, 7.943, 13.634], [8.514, 4.124, 6.077], [2.523, 0.579, 10.214], [6.064, 8.851, 5.325], [6.002, 4.056, 11.127], [7.243, 4.878, 11.742], [1.253, 4.799, 7.786], [1.704, 7.471, 10.979], [5.952, 2.09, 21.309], [0.597, 0.294, 17.533], [7.416, 2.088, 22.701], [2.052, 7.338, 19.142], [9.874, 3.746, 19.446], [0.698, 5.59, 21.312], [0.699, 9.095, 21.308], [0.701, 2.094, 21.318], [8.674, 9.104, 21.111], [3.463, 7.344, 23.068], [2.012, 0.347, 19.091], [4.355, 7.445, 15.822], [1.996, 2.122, 17.16], [6.269, 3.836, 23.131], [3.426, 9.105, 21.112], [3.567, 2.332, 15.694], [1.13, 10.209, 12.425], [3.461, 3.842, 23.078], [4.839, 7.339, 21.602], [7.421, 5.587, 22.7], [7.048, 5.47, 17.378], [1.024, 7.343, 23.12], [8.677, 2.091, 21.119], [4.833, 0.341, 21.601], [0.596, 3.789, 17.801], [4.549, 9.286, 17.555], [5.764, 2.687, 11.973], [10.083, 0.343, 21.603], [4.55, 0.385, 19.497], [3.122, 5.899, 15.782], [8.414, 9.174, 18.972], [6.274, 7.338, 23.127], [3.229, 5.607, 19.066], [5.782, 0.328, 17.787], [7.421, 9.092, 22.697], [3.123, 2.04, 19.083], [2.014, 3.758, 19.259], [3.211, 9.154, 13.674], [2.171, 5.59, 22.697], [5.948, 9.09, 21.312], [2.17, 2.092, 22.706], [8.709, 3.842, 23.075], [2.362, 4.111, 11.953], [1.017, 0.34, 23.13], [7.328, 3.768, 19.218], [9.841, 0.418, 19.382], [4.543, 7.283, 19.382], [1.837, 9.13, 17.231], [8.708, 0.34, 23.076], [9.786, 5.385, 17.497], [4.602, 3.912, 19.483], [8.398, 5.594, 18.97], [6.266, 0.341, 23.126], [4.518, 2.138, 17.637], [3.459, 0.343, 23.074], [1.02, 3.844, 23.132], [10.086, 7.343, 21.599], [8.522, 2.081, 18.968], [3.171, 9.068, 18.964], [10.085, 3.84, 21.606], [9.768, 9.199, 17.481], [8.676, 5.593, 21.115], [8.713, 7.344, 23.068], [3.428, 5.588, 21.115], [2.17, 9.095, 22.696], [3.426, 2.095, 21.12], [4.833, 3.837, 21.606], [5.504, 0.846, 15.671], [5.95, 5.586, 21.316], [5.844, 3.899, 17.81], [7.721, 2.015, 14.529], [3.127, 1.466, 14.029], [9.863, 2.13, 17.337], [0.507, 7.325, 17.55], [7.114, 2.161, 17.176], [5.982, 7.46, 17.202], [1.225, 4.991, 13.478], [0.576, 2.213, 11.83], [2.704, 4.001, 15.227], [3.353, 0.379, 12.273], [1.243, 7.232, 12.516], [7.116, 9.339, 17.339], [4.65, 7.655, 13.812], [9.981, 4.757, 11.585], [3.401, 6.071, 13.824], [5.509, 3.387, 15.622], [7.368, 7.392, 19.016], [0.062, 3.589, 14.528], [9.763, 1.794, 14.674], [1.301, 6.836, 15.346], [1.87, 5.435, 17.444], [0.451, 0.359, 15.453], [8.702, 2.649, 10.92], [7.349, 1.218, 11.836], [1.052, 8.886, 14.27]]}, "run_times": ["melt and quench of 2 cells with the learned potential PET-MAD, 64 runs (167 atoms): 2,553 to 7,236 s each on 4 vCPUs (AMD EPYC, Intel Xeon).", "r²SCAN relaxation, 128 runs (167 atoms): 514 to 8,829 s each on 16 vCPUs (AMD EPYC, Intel Xeon).", "HSE06 single point, 4 runs (167 atoms): 463 to 1,348 s each on 16 vCPUs (AMD EPYC, Intel Xeon)."]}